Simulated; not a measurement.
{"formula": "VPd2Pt4", "space_group": "C2/m", "property": "plasma frequency and Fermi velocity", "method": {"name": "r²SCAN", "program": "The DFT code and BoltzTraP2 26.3.1", "known_error": "In our tests on 28 metals, its plasma frequencies missed the measured ones by 13% in the median and were mostly too high, most of all in the magnets Fe and FeSn, at 1.7 and 2.6 times the measured."}, "notes": ["BoltzTraP2 interpolated the bands from 4095 irreducible k-points. The sums over the Fermi surface are at 300 K, without spin–orbit coupling. The plasma frequency is Drude's, unscreened. All electrons are taken to have one mean free path λ, which isn't calculated. Correlations that make electrons heavier are left out.", "These are the figures of the magnetic order that is given, and can change much with that order.", "The remaining notes are on the crystal's structure and ground state.", "r²SCAN can give a metal moments that are too large, or that the real one lacks, and can choose the wrong order."], "caution": "The crystal's structure or ground state is in some doubt; see the notes after the results.", "values": {"plasma_frequency_eV": 3.73, "rms_fermi_velocity_1e5_m_per_s": 2.97, "resistivity_times_mean_free_path_1e-16_ohm_m2": 12.0, "lowest_plasma_frequency_eV": 3.5, "highest_plasma_frequency_eV": 3.99, "resistivity_times_mean_free_path_along_best_axis_1e-16_ohm_m2": 10.7, "resistivity_times_mean_free_path_along_worst_axis_1e-16_ohm_m2": 13.4, "spin_polarisation_of_current_percent": 20}, "structure": {"cell": {"a": 8.712, "b": 3.898, "c": 6.191, "beta": 98.52}, "sites": [["V", "2a", 0, 0, 0], ["Pd", "4i", 0.2862, 0, 0.8641], ["Pt", "4i", 0.1442, 0, 0.4216], ["Pt", "4i", 0.433, 0, 0.28]], "relaxed_in": "r²SCAN", "starting_structure": "a calculated one from the Alexandria database"}, "ground_state": {"method": "r²SCAN", "program": "dft", "energy_above_hull_meV_per_atom": 56, "magnetic_order": "ferromagnetic", "kind_of_order_is_decided_in_this_method": false}, "notes_on_the_results": {"notes": ["The plasma frequency is 3.99 eV along b, 3.69 at 5° from a and 3.50 at 5° from the normal to the ab plane, with a root mean square of 3.73.", "The resistivity times λ is 10.7 × 10⁻¹⁶ Ω m² along b, 12.2 at 6° from a and 13.4 at 6° from the normal to the ab plane, with a harmonic mean of 12.0.", "The mean plasma frequency is 2.89 eV for the majority spin and 2.36 eV for the minority spin, which add in squares. In these sums the two spins have 0.64 and 0.25 states per eV and atom, with root-mean-square velocities of 2.71 and 3.55 × 10⁵ m/s. With one relaxation time, the current's spin polarisation is 20%, in favour of the majority spin.", "The remaining notes are on the crystal's structure and ground state.", "The magnetic order is undecided, since the lowest states are too close to rank with confidence."]}, "run_times": {"this_property": ["r²SCAN single point with band energies, 15 runs (7 atoms, 1,536 k-points, spin-polarised): from 33 s (bands at 216 k-points) to 47 s (bands at 320 k-points) on 16 vCPUs (AMD EPYC), summing to 9.7 min.", "BoltzTraP2, band interpolation and Boltzmann transport, 3 runs (7 atoms, 14 bands): from 9 s (216 irreducible k-points) to 15 s (1,403 irreducible k-points) on 4 vCPUs (AMD EPYC), summing to 33 s.", "BoltzTraP2, band interpolation and Boltzmann transport (7 atoms, 14 bands, 4,095 irreducible k-points): 43 s on 32 vCPUs (Intel Xeon).", "Together these used 3.0 vCPU-hours."]}}